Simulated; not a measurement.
{"formula": "Sc2Se3", "space_group": "C2/m", "property": "point defect", "of": {"defect": "Zr on Sc's site", "site": ["Sc", "4g", 0, 0.3339, 0]}, "method": {"name": "r²SCAN supercell at one k-point, searched from several starting structures in PBEsol, corrected for its size, and set against HSE06's band edges", "program": "VASP 6.6.1, with our DFT code for the band edges and the permittivity, and pydefect 0.10.1 for the correction"}, "notes": ["Only the nearest neighbours are listed, so longer bonds may be left out."], "caution": "Some of these results are doubtful; see the notes after them.", "values": {"host_band_gap_eV": 1.4, "stable_charges": [1, 0], "transition_levels": [{"charges": "+1/0", "above_valence_band_eV": 1.39, "below_conduction_band_eV": 0.01, "kind": "shallow donor"}], "formation_energy_with_fermi_level_at_valence_band_top_eV": {"+1": -1.08, "0": 0.3}, "formation_energy_with_fermi_level_in_mid_gap_eV": -0.38, "growth_for_these_energies": {"favours_the_defect": "most", "chemical_potentials_from_elements_at_0_K_eV": {"Zr": -1.37, "Sc": -2.31}, "in_equilibrium_with": ["solid Zr₂Se₃ (structure by analogy)"]}}, "structure": {"cell": {"a": 6.67, "b": 11.542, "c": 6.666, "beta": 109.55}, "sites": [["Sc", "2a", 0, 0, 0], ["Sc", "2d", 0, 0.5, 0.5], ["Sc", "4g", 0, 0.3339, 0], ["Se", "4i", 0.2565, 0, 0.7514], ["Se", "8j", 0.2487, 0.3362, 0.7553]], "relaxed_in": "r²SCAN", "starting_structure": "a calculated one from the Alexandria database"}, "ground_state": {"method": "r²SCAN", "program": "our DFT code", "energy_above_hull_meV_per_atom": 0, "magnetic_order": "none"}, "notes_on_the_results": {"notes": ["Charges from +1 to −3 were calculated, in a supercell of 50 atoms whose images lie 10.9 Å apart. There, at one mean-value k-point, away from Γ, VASP relaxed 20 defect structures with PBEsol, and then, with r²SCAN, the best at each charge that the defect held. A relaxation stops, often at its first step in the second functional, once it is predicted to gain under 4 meV more in the first or 8 meV in the second, and that gain is counted. One that runs out of steps may have up to 50 meV left. The size correction (after Kumagai and Oba) uses a static permittivity of 22 to 24 by axis. Of three sites it is on the one that is lowest at a charge of +1, by 0.05 and 0.08 eV in PBEsol. Its other charges were started only there, and on another site its levels may differ.", "Aligned by the mean electrostatic potential, HSE06's valence-band top lies 0.20 eV below r²SCAN's, and its conduction-band bottom 0.27 eV above r²SCAN's, whose gap is 0.94 eV with the supercell's settings. Unless it is said below, a deep level stays put while those edges move, so its depth changes by that edge's shift.", "The level (+1/0) is shallow: no deeper state of its electron was found by a search that began in PBEsol, and a hydrogen-like model with a calculated band mass of 0.44 free-electron masses binds it by roughly 0.012 eV.", "At a charge of +1, it has 6 Se at 2.70 Å, where Sc had 6 Se at 2.69 to 2.74 Å.", "Where Zr has a partly filled d or f shell, its levels are less sure, since r²SCAN misplaces such a shell. At a charge of −1 the extra electrons spread widely from each of the search's usual starting structures that settled in PBEsol, whose conduction band lies too low. So four distorted starting structures were relaxed again at a k-point where that band lies 0.36 eV higher. None gave a settled structure with those electrons localised in the gap. A DX centre isn't ruled out.", "With the Fermi level at the valence-band top, the formation energy is 2.09 eV at a charge of −1, 3.88 eV at −2 and 5.82 eV at −3. By these runs those charges are never stable, and in a larger cell the defect may not keep them.", "With the Fermi level less than 1.08 eV above the valence-band top its energy is below zero, so it would form until it had pushed the Fermi level back.", "Another form of this crystal is 2 meV per atom lower, so this one may be unstable to a distortion that this supercell can't hold.", "The remaining notes are on the crystal's structure and ground state.", "At its size, the gap in r²SCAN is typically 20 to 40% too narrow, by our tests, and can be under half the real one."], "on_the_method": {"known_error": "Twenty donors' levels were 0.15 eV from measured ones on average, but the seven deeper than 0.1 eV were 0.4 off and the worst 1.4; formation energies were 0.5 eV off for Schottky and Frenkel pairs, nearly all in halides, and a like calculation of neutral oxygen vacancies was 0.8 eV off."}}, "run_times": {"this_property": ["Our DFT code, r²SCAN single point (10 atoms, 36 k-points): 6 s on 4 vCPUs (AMD EPYC).", "Our DFT code, HSE06 single point (10 atoms, 4×4×4 k-mesh): 45 s on 16 vCPUs (AMD EPYC).", "Our DFT code, r²SCAN single point with band energies (10 atoms, 84 k-points, bands at 4 k-points): 13 s on 4 vCPUs (AMD EPYC).", "Our DFT code, r²SCAN DFPT Γ-point phonons, permittivity and Born charges with their ground state (10 atoms, 4×4×4 k-mesh, 6×6×6 k-mesh for the density and further k-points of its own for the field's response): 92 s on 16 vCPUs (AMD EPYC).", "pydefect, finite-size charge corrections, 23 runs: 2 to 3 s each on 4 vCPUs (AMD EPYC), summing to 60 s.", "Its runs, timed or not, include those on the perfect crystal, and any on an element, but not those behind its hull of competing phases."]}}